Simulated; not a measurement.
{"formula": "GaVO4", "space_group": "I-4", "property": "large polarons", "method": {"name": "r²SCAN, by Fröhlich's model and Feynman's solution of it, from the band masses, the Born charges and the vibrations at Γ", "program": "dft", "known_error": "In our tests on six simple semiconductors and halides, the electrons' coupling lay within 20% of the value that follows from measurements in five (listed by Devreese, arXiv:cond-mat/0004497) and was half of it in CuCl (whose measured phonon we took from memory), and holes, edges of d or f bands and compounds of Pb, Bi or Po weren't tested."}, "notes": ["Masses are in electron masses, at the polar phonons' energy from each band edge, and α is the Fröhlich coupling. The model leaves out short-range forces, which can trap a carrier whatever its α.", "Here k is in the reciprocal vectors of the cell that is given.", "The remaining notes are on the crystal's structure and ground state.", "In our tests on thirteen oxides of pentavalent V, the gap in r²SCAN was from 13% narrower than the measured one to 30% wider, and more often wider."], "caution": "Some of these results are doubtful; see the notes after them.", "structure": {"cell": {"a": 5.391, "c": 8.034}, "sites": [["Ga", "2a", 0, 0, 0], ["V", "2c", 0, 0.5, 0.25], ["O", "8g", 0.0981, 0.2597, 0.1292]], "relaxed_in": "r²SCAN", "starting_structure": "a calculated one, made by putting other elements into a structure from the Materials Project or the Crystallography Open Database and relaxing it with the learned potential PET-OMat"}, "values": {"electron_frohlich_coupling": 3.86, "electron_polaron_binding_meV": 283, "electron_polaron_mass_m_e": 5.2, "hole_frohlich_coupling": 7.6, "hole_polaron_binding_meV": null, "hole_polaron_mass_m_e": null, "mean_longitudinal_polar_phonon_meV": 69}, "ground_state": {"method": "r²SCAN", "program": "dft", "energy_above_hull_meV_per_atom": 37, "magnetic_order": "none"}, "notes_on_the_results": {"notes": ["ε∞ is 2.79 and ε₀ is 5.45, and 1/ε∞ − 1/ε₀, as a mean over directions, is 0.175. The longitudinal polar modes that screen most lie between 34 and 125 meV. One mean stands for them only roughly.", "Electrons, at the zone-boundary point k = (0, 0, 1): the conductivity mass is 2.1, and α uses ⟨√m⟩² = 2.2. Summed over the polar modes, α is 3.86, and with a mean phonon of 69 meV the length √(ħ/2mω) is 5.1 Å. The polaron is bound by 283 meV, and its mass is 5.2. So heavy a carrier, with so short a length, may really be a small polaron, which this model doesn't describe.", "Holes, at Γ: the conductivity mass is 8.2, and α uses ⟨√m⟩² = 8.3, over 2 bands. Summed over the polar modes, α is 7.60, and with a mean phonon of 69 meV the length √(ħ/2mω) is 2.6 Å. The polaron is bound by 627 meV, and its mass is 250. The bands' mixing, which is left out, would make the polaron heavier. By direction and band, the masses run from about 2.5 to 34 or more, so one mass stands for them only roughly. The polaron's binding and mass count as no value, since so strongly coupled a carrier may well trap itself and hop, which a large polaron's model doesn't describe.", "The remaining notes are on the crystal's structure and ground state.", "The crystal lies 37 meV per atom above another structure of this formula, one built by analogy with a form of InVO₄, in space group Cmcm."]}, "run_times": {"this_property": ["r²SCAN DFPT Γ-point phonons, permittivity and Born charges with their ground state (6 atoms, 75 k-points, further k-points of its own for the field's response): 31 s on 4 vCPUs (AMD EPYC).", "r²SCAN single point with band energies, 2 runs (6 atoms, 75 k-points, bands at 49 k-points): 10 to 12 s each on 4 vCPUs (AMD EPYC).", "Together these used 3.5 vCPU-minutes."]}}